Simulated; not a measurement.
{"material": "In(101) on SnO₂-ended BaSnO₃(001) (cubic perovskite structure)", "family": "metal films on oxides and halides", "design": {"metal": "In(101)", "substrate": "BaSnO3(001):SnO2"}, "interface": "In(101) on SnO₂-ended BaSnO₃(001) (cubic perovskite structure)", "metal_structure": "body-centred tetragonal", "model": "A clean film on a clean face, at 0 K. It is strained to a common cell with at least six of its atoms to a layer, and never to a smaller one or a multiple of that, even where the two lattices match, so it usually meets the face at many different sites. The work of adhesion is the work to part them, or twice the metal's surface energy if that is less. The contact angle follows from it by the Young–Dupré equation.", "method": "r²SCAN+rVV10 with PAW at 450 eV, in the DFT code. The learned potential PET-MAD searched for the face's reconstruction and the film's placing, and DFT relaxed the lowest that it found, with the ceramic's lower half held and the film's outer layers rigid. There is no dipole correction. Each material's crystal and surface energy, and an insulator's band edges, were calculated once beforehand, and aren't among this design's timed runs.", "check_against_measurements": {"summary": "The work of adhesion was compared with published wetting, mostly read at second hand (Harding 1970, Ogino 1973, Li 1992, Gladkikh 2015, and others). Nearly all is of liquid drops, whose works were divided by 0.78, the median ratio of the liquids' measured tensions to the calculated surface energies. On 46 pairs, changes were 0.73 J/m² off, against 0.84 for predicting none, but changes of substrate alone were no better than predicting none, and Fe, Co and Ni on silica came out about 1 J/m² too low. So the least change is supported only for a change of metal. A single contact angle, fitted to all pairs, does better, at 0.60. Pairs that reacted in the laboratory were left out, though some are allowed here, such as Ti on MgO. The angle was not scored, and the height and the barrier are unchecked. Three pairs that were found later, on Y₂O₃ and BaTiO₃, were missed by 0.4 to 0.6 J/m², and leave those figures nearly as they are. Only 16 of the listed crystals were compared, so the rest are unchecked, as are films of Sb, Bi and compounds.", "properties": {"work of adhesion": {"bar": "missed, with an error in a change of 0.73 J/m² where at most 0.45 was allowed, and 73% of signs right where 80% were needed", "least_change_taken_as_resolved": "0.8 J/m²"}}, "failed": {"a work of adhesion's change between two substrates": "an error in a change of 0.68 J/m², against a bar of 0.45 and 0.60 for predicting no change"}}, "warnings": ["A barrier below about 1 eV may be no barrier at all, since r²SCAN's Fermi level stops near its own conduction edge, which lies up to 0.8 eV below HSE06's."], "caution": "Some of these results are doubtful; see the notes after them.", "work_of_adhesion_J_per_m2": 1.03, "work_to_part_J_per_m2": 1.16, "work_to_part_before_sides_relax_J_per_m2": 1.42, "work_to_part_by_PET_MAD_J_per_m2": 0.83, "given_back_as_sides_relax_J_per_m2": {"film": 0.11, "ceramic": 0.15}, "contact_angle_degrees": 0, "metal_surface_energy_J_per_m2": 0.52, "ceramic_surface_energy_mean_of_both_faces_J_per_m2": 1.4, "first_layer_above_highest_ceramic_atom_angstrom": 2.33, "first_layer_to_nearest_ceramic_atom": {"In–Ba": {"least_angstrom": 4.66, "mean_angstrom": 4.83, "film_atoms": 9, "film_atoms_near_the_least": 8, "near_means_within_angstrom": 0.35}, "In–O": {"least_angstrom": 2.32, "mean_angstrom": 2.49, "film_atoms": 9, "film_atoms_near_the_least": 8, "near_means_within_angstrom": 0.35}, "In–Sn": {"least_angstrom": 3.04, "mean_angstrom": 3.16, "film_atoms": 9, "film_atoms_near_the_least": 9, "near_means_within_angstrom": 0.35}}, "in_the_top_angstrom_of_a_cell_of_the_bare_face": "2 O and 1 Sn", "area_angstrom2": 84.8, "film_principal_strains": [0.0023, -0.0103], "angle_as_laid_between_film_shortest_in_plane_bond_and_face_shortest_repeat_degrees": 45.0, "k_mesh": [5, 2, 1], "electron_barrier_with_HSE06_edges_eV": -0.32, "ceramic_HSE06_gap_on_its_mesh_eV": 2.64, "barrier_range_over_the_middle_atoms_eV": 0.6, "barrier_definition": "The bulk's HSE06 conduction edge, lined up on the electrostatic potential at the slab's middle atoms, less the slab's r²SCAN+rVV10 Fermi level. The range is the span of those atoms' line-ups. That span is between single sites of a thin, relaxed slab, and isn't the mean's error. In 173 test designs the innermost atoms alone moved the mean by at most about 0.25 eV.", "bulk_HSE06_and_r2SCAN_edges_seconds_on_16_CPUs": 5, "structure_relaxed_by_PET_MAD": {"cell_angstrom": [[4.118, 4.118, 0.0], [-8.237, 12.355, 0.0], [0.0, 0.0, 28.125]], "elements": ["Ba", "Ba", "Ba", "Ba", "Ba", "O", "O", "O", "O", "O", "Sn", "Sn", "Sn", "Sn", "Sn", "O", "O", "O", "O", "O", "O", "O", "O", "O", "O", "Ba", "Ba", "Ba", "Ba", "Ba", "O", "O", "O", "O", "O", "Sn", "Sn", "Sn", "Sn", "Sn", "O", "O", "O", "O", "O", "O", "O", "O", "O", "O", "In", "In", "In", "In", "In", "In", "In", "In", "In", "In", "In", "In", "In", "In", "In", "In", "In", "In", "In", "In", "In", "In", "In", "In", "In", "In", "In", "In", "In", "In", "In", "In", "In", "In", "In", "In"], "positions_angstrom": [[-4.118, 8.236, 5.596], [-4.118, 12.355, 5.596], [-4.118, 16.473, 5.596], [0.0, 4.118, 5.596], [0.0, 8.236, 5.596], [-2.059, 10.296, 5.5], [-6.177, 10.296, 5.5], [2.059, 2.06, 5.5], [2.059, 6.178, 5.5], [-2.059, 6.178, 5.5], [-2.059, 10.296, 7.538], [-6.178, 10.296, 7.538], [2.059, 2.059, 7.538], [2.059, 6.177, 7.538], [-2.059, 6.177, 7.538], [-4.118, 10.296, 7.538], [-4.118, 14.414, 7.538], [0.0, 2.059, 7.538], [0.0, 6.177, 7.538], [-4.118, 6.177, 7.538], [-2.059, 8.237, 7.538], [-2.059, 12.355, 7.538], [-6.178, 12.355, 7.538], [2.059, 4.118, 7.538], [-2.059, 4.118, 7.538], [-4.101, 8.255, 9.585], [-4.106, 12.331, 9.608], [0.003, -0.0, 9.608], [-0.004, 4.124, 9.61], [-0.025, 8.25, 9.609], [-2.173, 10.182, 9.633], [-6.183, 10.433, 9.637], [2.055, 2.051, 9.672], [2.051, 6.166, 9.672], [-1.922, 6.175, 9.637], [-1.986, 10.369, 11.68], [-6.183, 10.243, 11.663], [2.053, 2.043, 11.715], [2.046, 6.171, 11.715], [-2.113, 6.171, 11.664], [-4.107, 10.384, 11.902], [-4.134, 14.093, 11.858], [-0.007, 2.368, 11.826], [-0.031, 5.887, 11.877], [-4.099, 6.247, 11.372], [-1.97, 8.251, 11.906], [-1.992, 12.373, 11.37], [-6.464, 12.324, 11.878], [2.371, 4.108, 11.834], [-2.379, 4.1, 11.847], [-0.119, 14.452, 14.187], [-1.05, 11.366, 14.421], [2.079, 12.23, 14.186], [-2.541, 16.436, 14.209], [-3.803, 13.541, 14.134], [-4.287, 19.072, 14.209], [-1.517, 20.422, 14.202], [1.178, 8.544, 14.129], [-4.162, 22.163, 14.202], [-0.886, 11.463, 17.357], [-1.79, 8.272, 17.239], [1.407, 9.188, 17.197], [-3.183, 13.751, 17.203], [0.03, 14.669, 17.245], [-5.538, 15.974, 17.275], [-2.28, 16.925, 17.253], [-7.771, 18.324, 17.243], [-4.618, 19.18, 17.277], [0.36, 12.744, 19.926], [-0.555, 9.541, 19.926], [2.648, 10.456, 19.926], [-1.928, 15.032, 19.926], [-2.843, 11.829, 19.926], [-4.216, 17.32, 19.926], [-5.131, 14.117, 19.926], [-6.504, 19.608, 19.926], [-7.419, 16.405, 19.926], [-1.604, 13.068, 22.625], [-2.519, 9.865, 22.625], [0.684, 10.78, 22.625], [-3.892, 15.356, 22.625], [-0.689, 16.271, 22.625], [-6.18, 17.644, 22.625], [-2.977, 18.559, 22.625], [-0.231, 7.577, 22.625], [-5.265, 20.847, 22.625]]}, "structure_relaxed_by_DFT": {"cell_angstrom": [[4.118, 4.118, 0.0], [-8.237, 12.355, 0.0], [0.0, 0.0, 28.125]], "elements": ["Ba", "Ba", "Ba", "Ba", "Ba", "O", "O", "O", "O", "O", "Sn", "Sn", "Sn", "Sn", "Sn", "O", "O", "O", "O", "O", "O", "O", "O", "O", "O", "Ba", "Ba", "Ba", "Ba", "Ba", "O", "O", "O", "O", "O", "Sn", "Sn", "Sn", "Sn", "Sn", "O", "O", "O", "O", "O", "O", "O", "O", "O", "O", "In", "In", "In", "In", "In", "In", "In", "In", "In", "In", "In", "In", "In", "In", "In", "In", "In", "In", "In", "In", "In", "In", "In", "In", "In", "In", "In", "In", "In", "In", "In", "In", "In", "In", "In", "In"], "positions_angstrom": [[-4.118, 8.236, 5.596], [-4.118, 12.355, 5.596], [-4.118, 16.473, 5.596], [0.0, 4.118, 5.596], [0.0, 8.236, 5.596], [-2.059, 10.296, 5.5], [-6.177, 10.296, 5.5], [2.059, 2.06, 5.5], [2.059, 6.178, 5.5], [-2.059, 6.178, 5.5], [-2.059, 10.296, 7.538], [-6.178, 10.296, 7.538], [2.059, 2.059, 7.538], [2.059, 6.177, 7.538], [-2.059, 6.177, 7.538], [-4.118, 10.296, 7.538], [-4.118, 14.414, 7.538], [0.0, 2.059, 7.538], [0.0, 6.177, 7.538], [-4.118, 6.177, 7.538], [-2.059, 8.237, 7.538], [-2.059, 12.355, 7.538], [-6.178, 12.355, 7.538], [2.059, 4.118, 7.538], [-2.059, 4.118, 7.538], [-4.098, 8.256, 9.605], [-4.109, 12.329, 9.624], [0.005, -0.006, 9.62], [-0.006, 4.123, 9.622], [-0.025, 8.244, 9.624], [-2.16, 10.197, 9.607], [-6.178, 10.414, 9.61], [2.05, 2.048, 9.632], [2.049, 6.167, 9.632], [-1.939, 6.178, 9.612], [-1.997, 10.357, 11.666], [-6.188, 10.249, 11.643], [2.05, 2.045, 11.677], [2.047, 6.167, 11.676], [-2.108, 6.165, 11.647], [-4.114, 10.372, 11.837], [-4.14, 14.139, 11.778], [-0.01, 2.324, 11.758], [-0.02, 5.921, 11.813], [-4.104, 6.23, 11.366], [-1.985, 8.242, 11.841], [-2.004, 12.37, 11.373], [-6.435, 12.333, 11.81], [2.327, 4.106, 11.754], [-2.33, 4.093, 11.774], [-0.144, 14.429, 14.15], [-1.078, 11.312, 14.402], [2.063, 12.207, 14.15], [-2.537, 16.471, 14.155], [-3.79, 13.529, 14.112], [-4.306, 19.096, 14.16], [-1.491, 20.4, 14.158], [1.175, 8.571, 14.113], [-4.111, 22.171, 14.155], [-1.003, 11.372, 17.323], [-1.906, 8.16, 17.202], [1.316, 9.084, 17.183], [-3.302, 13.677, 17.184], [-0.101, 14.572, 17.211], [-5.642, 15.919, 17.213], [-2.368, 16.848, 17.205], [-7.869, 18.251, 17.211], [-4.693, 19.092, 17.215], [0.405, 12.789, 19.892], [-0.51, 9.586, 19.892], [2.693, 10.501, 19.892], [-1.883, 15.077, 19.892], [-2.798, 11.874, 19.892], [-4.171, 17.365, 19.892], [-5.086, 14.162, 19.892], [-6.459, 19.653, 19.892], [-7.374, 16.45, 19.892], [-1.559, 13.113, 22.591], [-2.474, 9.91, 22.591], [0.729, 10.825, 22.591], [-3.846, 15.401, 22.591], [-0.643, 16.316, 22.591], [-6.134, 17.689, 22.591], [-2.931, 18.604, 22.591], [-0.186, 7.622, 22.591], [-5.219, 20.892, 22.591]]}, "work_of_adhesion_is_capped": "The calculated work to part is larger than the metal's own work of cohesion, so the work of adhesion is the latter. The work to part is the interface's, and a margin of under about 0.1 J/m² doesn't settle which would break first.", "notes_on_the_results": {"known_limit": "The size of a negative barrier is unsure. Such a value says only that this method finds no barrier, with r²SCAN+rVV10's Fermi level above even HSE06's bulk conduction edge. Electrons can then enter the ceramic and bend its bands over 1 to 3 nm, so the value depends on the depth at which it's read, which here is the middle of a thin slab. On TiO₂ and titanates, and less so on NaTaO₃ and WO₃, a negative value may come more from the line-up than from bending, as it depends on which atoms place the edge. Which atoms place the edge correctly wasn't established.", "warnings": ["Relaxed from where they part, the two sides would give 1.22 J/m². The work to part is less, since a side lies lower when it's relaxed as it was first made."]}, "run_times": ["search of a film's placings with PET-MAD (86 atoms): 97 s on 16 vCPUs (AMD EPYC).", "r²SCAN+rVV10 relaxation of a slab, 5 runs (36 to 86 atoms): 55 to 209 s each on 16 vCPUs (AMD EPYC, Intel Xeon).", "r²SCAN+rVV10 levels of a slab (86 atoms): 44 s on 16 vCPUs (AMD EPYC)."]}